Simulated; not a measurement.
{"formula": "C15H12CoN6O3", "space_group": "P-1", "property": "one free layer's structure and bands, and the energy to peel it off the crystal", "method": {"name": "r²SCAN+rVV10, with HSE06 for the gap that is marked so", "program": "dft", "known_error": "Layers with moments or a Hubbard U are all but untested against measurement, and in our tests of r²SCAN+rVV10 on others its exfoliation energies lay within the wide scatter of measurements for three crystals and 35% under the one measurement for a fourth, the gaps of 11 monolayers were on average a fifth narrower than tunnelling spectra give on a substrate (which itself narrows them), and the ionisation energies of three dichalcogenides were within 0.15 eV of the usual values on a substrate, so that with the narrow gaps their affinities came out 0.4 to 0.6 eV too large, while wide-gap BN's ionisation energy was 1.5 eV too small. Those tests were all without HSE06."}, "notes": ["The layers touch through hydrogen atoms and may be held by hydrogen bonds, which hold none of the crystals in our tests.", "The layer's values leave out spin–orbit coupling.", "The free layer keeps the order of spins that it has within the crystal, and no other was tried.", "The shortest contact between the crystal's layers is N–H.", "The layer was relaxed with about 14 Å of vacuum between its images, keeping its symmetry, and wasn't tested for distortions or unstable vibrations. Its cell is converged to about 0.3% by its stress, with any steps made between relaxations in fixed cells.", "The space group and the ground state are the bulk crystal's, as are the sizes of the errors in the later notes, though their warnings about the method hold for the layer too.", "The remaining notes are on the crystal's structure and ground state.", "Without a U, the gap in r²SCAN+rVV10 of a compound with moments on an open d shell can be several times too narrow.", "r²SCAN+rVV10 can choose the wrong magnetic order, or give one to a crystal that really has none."], "caution": "Some of these results are doubtful; see the notes after them.", "structure": {"free_layer": {"layer_group_in_its_standard_setting": "p-1", "cell": {"a": 11.217, "b": 13.745, "gamma": 106.73}, "columns": ["element", "x", "y", "height_Å", "moment_within_its_sphere_μB"], "atoms": [["Co", 0.0, 0.0, 0.0, 2.58], ["Co", 0.5, 0.5, 0.0, 2.58], ["C", 0.103, 0.8858, -2.269, 0.0], ["C", 0.4914, 0.6623, -2.144, 0.0], ["C", 0.8867, 0.6107, -2.131, 0.0], ["C", 0.1088, 0.6359, -2.129, 0.0], ["C", 0.9874, 0.5705, -1.974, 0.0], ["C", 0.7734, 0.8998, -1.791, 0.0], ["C", 0.9648, 0.4679, -1.666, 0.0], ["C", 0.8795, 0.3748, -1.393, 0.0], ["C", 0.0049, 0.3837, -1.386, 0.0], ["C", 0.757, 0.3146, -1.185, 0.0], ["C", 0.0989, 0.3369, -1.139, 0.01], ["C", 0.2249, 0.3915, -1.052, 0.0], ["C", 0.6614, 0.3599, -1.036, 0.0], ["C", 0.7356, 0.2104, -0.964, 0.0], ["C", 0.066, 0.2345, -0.783, 0.0], ["C", 0.9339, 0.7655, 0.783, 0.0], ["C", 0.2644, 0.7896, 0.964, 0.0], ["C", 0.3386, 0.6401, 1.036, 0.0], ["C", 0.7751, 0.6086, 1.052, 0.0], ["C", 0.9011, 0.6631, 1.139, 0.01], ["C", 0.243, 0.6854, 1.185, 0.0], ["C", 0.9951, 0.6163, 1.386, 0.0], ["C", 0.1205, 0.6252, 1.393, 0.0], ["C", 0.0352, 0.5321, 1.666, 0.0], ["C", 0.2266, 0.1002, 1.791, 0.0], ["C", 0.0126, 0.4295, 1.974, 0.0], ["C", 0.8912, 0.3641, 2.129, 0.0], ["C", 0.1133, 0.3893, 2.131, 0.0], ["C", 0.5085, 0.3377, 2.144, 0.0], ["C", 0.8971, 0.1142, 2.269, 0.0], ["O", 0.0736, 0.9778, -1.887, 0.02], ["O", 0.5576, 0.5984, -1.562, 0.03], ["O", 0.8189, 0.9666, -0.689, 0.03], ["O", 0.1811, 0.0334, 0.689, 0.03], ["O", 0.4424, 0.4016, 1.562, 0.03], ["O", 0.9264, 0.0222, 1.887, 0.02], ["N", 0.2082, 0.6912, -2.256, 0.0], ["N", 0.8031, 0.6439, -2.249, 0.0], ["N", 0.3297, 0.4345, -0.935, 0.02], ["N", 0.5859, 0.4015, -0.881, 0.02], ["N", 0.7241, 0.1245, -0.814, 0.0], ["N", 0.038, 0.1493, -0.48, 0.02], ["N", 0.962, 0.8507, 0.48, 0.02], ["N", 0.2759, 0.8755, 0.814, 0.0], ["N", 0.4141, 0.5985, 0.881, 0.02], ["N", 0.6703, 0.5655, 0.935, 0.02], ["N", 0.1969, 0.3561, 2.249, 0.0], ["N", 0.7918, 0.3089, 2.256, 0.0], ["H", 0.1385, 0.893, -3.289, 0.0], ["H", 0.5271, 0.6852, -3.145, 0.0], ["H", 0.8234, 0.9299, -2.708, 0.0], ["H", 0.0162, 0.8251, -2.22, 0.0], ["H", 0.3938, 0.6195, -2.208, 0.0], ["H", 0.1477, 0.0343, -1.979, 0.0], ["H", 0.6743, 0.8903, -1.924, 0.0], ["H", 0.6461, 0.6207, -1.812, 0.0], ["H", 0.1705, 0.8698, -1.587, 0.0], ["H", 0.7878, 0.8266, -1.562, 0.0], ["H", 0.4996, 0.7295, -1.527, 0.0], ["H", 0.7823, 0.0242, -0.736, 0.0], ["H", 0.2177, 0.9758, 0.736, 0.0], ["H", 0.5004, 0.2705, 1.527, 0.0], ["H", 0.2122, 0.1734, 1.562, 0.0], ["H", 0.8295, 0.1302, 1.587, 0.0], ["H", 0.3539, 0.3793, 1.812, 0.0], ["H", 0.3257, 0.1097, 1.924, 0.0], ["H", 0.8523, 0.9657, 1.979, 0.0], ["H", 0.6062, 0.3805, 2.208, 0.0], ["H", 0.9838, 0.1749, 2.22, 0.0], ["H", 0.1766, 0.0701, 2.708, 0.0], ["H", 0.4729, 0.3148, 3.145, 0.0], ["H", 0.8615, 0.107, 3.289, 0.0]], "relaxed_in": "r²SCAN+rVV10"}, "bulk_crystal": {"cell": {"a": 7.628, "b": 8.645, "c": 12.262, "alpha": 88.54, "beta": 82.25, "gamma": 87.67}, "sites": [["Co", "1a", 0, 0, 0], ["Co", "1g", 0, 0.5, 0.5], ["C", "2i", 0.032, 0.3635, 0.2635], ["C", "2i", 0.0842, 0.1523, 0.5755], ["C", "2i", 0.1271, 0.0175, 0.7423], ["C", "2i", 0.1628, 0.6967, 0.1024], ["C", "2i", 0.1549, 0.023, 0.6271], ["C", "2i", 0.2728, 0.9142, 0.5706], ["C", "2i", 0.3096, 0.2283, 0.9752], ["C", "2i", 0.3517, 0.9517, 0.2892], ["C", "2i", 0.3685, 0.8526, 0.4768], ["C", "2i", 0.3846, 0.4099, 0.3993], ["C", "2i", 0.3914, 0.7914, 0.5793], ["C", "2i", 0.4213, 0.8482, 0.3631], ["C", "2i", 0.4251, 0.6859, 0.7599], ["C", "2i", 0.4461, 0.2602, 0.6777], ["C", "2i", 0.4769, 0.6878, 0.646], ["O", "2i", 0.0668, 0.5445, 0.6529], ["O", "2i", 0.189, 0.8275, 0.0293], ["O", "2i", 0.1668, 0.1614, 0.0465], ["N", "2i", 0.0262, 0.2636, 0.5364], ["N", "2i", 0.1049, 0.0152, 0.8379], ["N", "2i", 0.266, 0.4877, 0.4386], ["N", "2i", 0.2962, 0.0375, 0.2267], ["N", "2i", 0.3334, 0.3492, 0.7088], ["N", "2i", 0.3758, 0.6875, 0.8536], ["H", "2i", 0.0762, 0.2567, 0.3022], ["H", "2i", 0.0678, 0.6193, 0.0754], ["H", "2i", 0.0509, 0.664, 0.7986], ["H", "2i", 0.155, 0.4749, 0.6826], ["H", "2i", 0.1484, 0.4233, 0.2242], ["H", "2i", 0.2129, 0.1195, 0.1133], ["H", "2i", 0.1129, 0.7384, 0.1842], ["H", "2i", 0.2891, 0.6332, 0.1053], ["H", "2i", 0.2598, 0.7884, 0.9615], ["H", "2i", 0.2546, 0.2859, 0.907], ["H", "2i", 0.3734, 0.312, 0.0204], ["H", "2i", 0.4075, 0.139, 0.9429]], "relaxed_in": "r²SCAN+rVV10", "starting_structure": "a measured one from the Crystallography Open Database"}}, "values": {"exfoliation_energy_meV_per_Å2": 17.4, "exfoliation_energy_meV_per_atom": 34, "layer_band_gap_eV": 1.16, "layer_gap_is_direct": true, "layer_valence_top_at": "Γ", "layer_conduction_bottom_at": "Γ", "layer_band_gap_hse06_eV": 3.05, "layer_ionisation_energy_eV": 5.01, "layer_electron_affinity_eV": 3.85, "layer_magnetic_order": "ferromagnetic", "layer_net_moment_μB_per_formula_unit": 3.0, "layer_thickness_between_outermost_nuclei_Å": 6.58, "layer_strain_when_freed_percent": {"least": -0.7, "greatest": 1.9}, "layer_spacing_in_the_crystal_Å": 5.48, "shortest_contact_between_layers_Å": 1.73}, "ground_state": {"method": "r²SCAN+rVV10", "program": "dft", "energy_above_hull_meV_per_atom": 384, "magnetic_order": "ferromagnetic", "kind_of_order_is_decided_in_this_method": false}, "notes_on_the_results": {"notes": ["The layer changes its shape when it's freed, with atoms moving by up to 2.2 Å.", "The crystal's layers may have a better stacking, from which peeling would take more, but the search for it didn't settle.", "Where the edges lie is less sure than the gap, since other valleys may come close.", "In HSE06, by the DFT code, at the same positions and without spin–orbit coupling, the layer's gap is 3.05 eV. The crystal's gap in HSE06 is 3.08 eV.", "The remaining notes are on the crystal's structure and ground state.", "The magnetic order is undecided, since the lowest states are too close to rank with confidence. The spins lie 7.4 Å or more apart and hardly couple, so they would be paramagnetic at all but the lowest temperatures."]}, "run_times": {"this_property": ["r²SCAN+rVV10 single point, 6 runs (74 atoms, spin-polarised): from 21 s (20 k-points) to 73 s (4 k-points, cell with vacuum) on 16 vCPUs (AMD EPYC), summing to 3.9 min.", "r²SCAN+rVV10 relaxation in a fixed cell, 5 runs (74 atoms, 4 k-points, spin-polarised, cell with vacuum): from 90 s (8 steps) to 3.9 min (18 steps) on 16 vCPUs (AMD EPYC), summing to 11 min.", "r²SCAN+rVV10 single point with band energies, 2 runs (74 atoms, 4 k-points, spin-polarised, cell with vacuum): 2.1 min (bands at 28 k-points) and 2.9 min (bands at 40 k-points) on 16 vCPUs (AMD EPYC).", "HSE06 single point with band energies, 2 runs (74 atoms, bands at 2 k-points, spin-polarised): 1.8 min (12 k-points) and 2.9 min (4 k-points, cell with vacuum) on 32 vCPUs (AMD EPYC).", "Together these used 8.0 vCPU-hours."]}}